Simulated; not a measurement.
{"formula": "Na5UO2(HSO4)(SO4)3·H2O", "space_group": "P-1", "property": "band gap", "method": {"name": "HSE06, without phonons or spin–orbit coupling, but for the values that name the coupling", "program": "dft", "known_error": ""}, "notes": ["The change that spin–orbit coupling makes to the gap is from HSE06 made self-consistent with it.", "HSE06's band edges weren't searched for again with the coupling, so its gap with that may really be narrower.", "Coordinates of k are in the reciprocal axes of the conventional cell."], "caution": "The crystal's structure or ground state is in some doubt; see the notes after the results.", "values": {"band_gap_eV": 3.91, "gap_type": "direct", "valence_top_at": "zone-boundary point k = (0, 0, 0.5)", "conduction_bottom_at": "zone-boundary point k = (0, 0, 0.5)", "least_direct_gap_eV": 3.91, "band_gap_with_spin_orbit_eV": 3.69, "least_direct_gap_with_spin_orbit_eV": 3.69}, "structure": {"cell": {"a": 5.285, "b": 11.469, "c": 13.516, "alpha": 102.32, "beta": 97.79, "gamma": 91.48}, "sites": [["Na", "1a", 0, 0, 0], ["Na", "1g", 0, 0.5, 0.5], ["Na", "2i", -0.0011, 0.5044, 0.7534], ["Na", "2i", 0.0509, 0.7877, 0.1776], ["Na", "2i", 0.4193, 0.029, 0.3867], ["Na", "2i", 0.4674, 0.6746, 0.4099], ["U", "2i", 0.4794, 0.2728, 0.0793], ["H", "2i", 0.0278, 0.9226, 0.7544], ["H", "2i", 0.1388, 0.1974, 0.2862], ["H", "2i", 0.0585, 0.8646, 0.5991], ["S", "2i", 0.0453, 0.1739, 0.5652], ["S", "2i", 0.4659, 0.3875, 0.3518], ["S", "2i", 0.4705, 0.6031, 0.1432], ["S", "2i", 0.4863, 0.0267, 0.8623], ["O", "2i", 0.0429, 0.3043, 0.5825], ["O", "2i", 0.0706, 0.1283, 0.3069], ["O", "2i", 0.0694, 0.8742, 0.359], ["O", "2i", 0.1378, 0.8788, 0.5372], ["O", "2i", 0.1674, 0.2349, 0.0083], ["O", "2i", 0.2048, 0.6953, 0.8537], ["O", "2i", 0.2059, 0.0212, 0.8589], ["O", "2i", 0.2526, 0.3766, 0.8302], ["O", "2i", 0.3016, 0.1331, 0.5505], ["O", "2i", 0.2857, 0.5547, 0.6515], ["O", "2i", 0.2916, 0.48, 0.3906], ["O", "2i", 0.3342, 0.6405, 0.2317], ["O", "2i", 0.3422, 0.3286, 0.2435], ["O", "2i", 0.3707, 0.6695, 0.0639], ["O", "2i", 0.3879, 0.8986, 0.0371], ["O", "2i", 0.4002, 0.4732, 0.0991], ["O", "2i", 0.4141, 0.0947, 0.1432], ["O", "2i", 0.4372, 0.924, 0.2207], ["O", "2i", 0.4868, 0.2962, 0.4124]], "relaxed_in": "r²SCAN", "starting_structure": "a measured one from the Crystallography Open Database"}, "ground_state": {"method": "r²SCAN", "program": "dft", "energy_above_hull_meV_per_atom": 0, "band_gap_eV": 2.2, "band_gap_with_spin_orbit_eV": 1.97, "magnetic_order": "none"}, "notes_on_the_results": {"notes": ["The valence bands are as high at the zone-boundary point k = (0, 0.5, −0.5), to within 0.01 eV.", "The conduction bands are as low at Γ, to within 0.01 eV.", "A uranyl group also absorbs light from about 2.5 eV (Skrodzki et al., 2018, Sci. Rep. 8, 11629), by an excitation within the group, which a band gap leaves out.", "The remaining notes are on the crystal's structure and ground state.", "The ground state's band edges weren't searched for again with spin–orbit coupling, so its gap with that may be too wide."]}, "run_times": {"this_property": ["HSE06 single point with band energies, 2 runs (64 atoms, 8 k-points): 4.5 min (bands at 1 k-point) and 6.2 min (bands at 6 k-points) on 32 vCPUs.", "HSE06+SOC single point with band energies (64 atoms, 8 k-points, bands at 1 k-point): 41 min on 32 vCPUs (Intel Xeon).", "Together these used 27 vCPU-hours."]}}